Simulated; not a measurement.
{"formula": "C22H22CoN8O6S2", "space_group": "P-1", "property": "magnetic ordering temperature, exchange couplings and magnons", "method": {"name": "r²SCAN+rVV10 fit to collinear orders' energies, with a classical Monte Carlo", "program": "The DFT code and UppASD 6.0.2", "known_error": "On insulators in our tests, it came within a quarter of the measured ordering temperature for 8 of 17, and was mostly too high."}, "notes": ["These values belong to the calculated collinear order, which may well not be the real one, and another order would have others.", "The couplings are from the energies of collinear orders, with the relaxed crystal held. 12 runs were made, in cells of up to 122 atoms. The k-meshes have 12 points.", "The remaining notes are on the crystal's structure and ground state.", "Without a U, the gap in r²SCAN+rVV10 of a compound with moments on an open d shell can be several times too narrow.", "r²SCAN+rVV10 can choose the wrong magnetic order, or give one to a crystal that really has none."], "caution": "Some of these results are doubtful; see the notes after them.", "values": {"curie_temperature_K": null}, "structure": {"cell": {"a": 7.833, "b": 9.587, "c": 9.88, "alpha": 59.88, "beta": 85.89, "gamma": 75.34}, "sites": [["Co", "1a", 0, 0, 0], ["C", "2i", 0.16, 0.174, 0.6856], ["C", "2i", 0.1366, 0.9377, 0.7236], ["C", "2i", 0.1793, 0.2522, 0.008], ["C", "2i", 0.1877, 0.0209, 0.5742], ["C", "2i", 0.2458, 0.609, 0.6227], ["C", "2i", 0.2577, 0.5947, 0.4909], ["C", "2i", 0.3297, 0.9994, 0.1583], ["C", "2i", 0.4116, 0.1007, 0.1746], ["C", "2i", 0.397, 0.5554, 0.7216], ["C", "2i", 0.4224, 0.5282, 0.4498], ["C", "2i", 0.4419, 0.5141, 0.3124], ["O", "2i", 0.1426, 0.4684, 0.2694], ["O", "2i", 0.171, 0.7528, 0.1407], ["O", "2i", 0.3253, 0.5669, 0.0463], ["N", "2i", 0.1189, 0.0347, 0.7917], ["N", "2i", 0.1842, 0.0953, 0.0538], ["N", "2i", 0.2026, 0.1704, 0.5527], ["N", "2i", 0.3144, 0.2599, 0.0785], ["H", "2i", 0.0825, 0.361, 0.9251], ["H", "2i", 0.1577, 0.2788, 0.7001], ["H", "2i", 0.1126, 0.8154, 0.7875], ["H", "2i", 0.1183, 0.6595, 0.6523], ["H", "2i", 0.1404, 0.6358, 0.4163], ["H", "2i", 0.2161, 0.2713, 0.448], ["H", "2i", 0.2135, 0.989, 0.4832], ["H", "2i", 0.3356, 0.3669, 0.0656], ["H", "2i", 0.3653, 0.8658, 0.2125], ["H", "2i", 0.3873, 0.5677, 0.8251], ["H", "2i", 0.4712, 0.9244, 0.7579], ["S", "2i", 0.2565, 0.5812, 0.1811]], "relaxed_in": "r²SCAN+rVV10", "starting_structure": "a measured one from the Crystallography Open Database"}, "ground_state": {"method": "r²SCAN+rVV10", "program": "dft", "energy_above_hull_meV_per_atom": 222, "magnetic_order": "ferromagnetic", "kind_of_order_is_decided_in_this_method": false}, "notes_on_the_results": {"notes": ["The fit is too poor for any of the figures below to be given as a value. Such a misfit comes from couplings of more than two spins, from orbitals that are filled differently in different orders, or from longer couplings than could be fitted.", "They are fitted to E = −Σ J e·e over pairs of unit vectors, so a positive J favours parallel spins. There are 3 couplings, out to 9.7 Å, which take in those of longer bonds. Of the couplings, 1 is too small to tell from none, and taken as none. The fit misses the energies by 0.00 meV per spin, where those energies span 0.02 meV per spin. The spins are Co 3.0 μB, by the orders' net moments.", "No coupling reaches 0.01 meV, so its spins are as good as free, and there are no values.", "The remaining notes are on the crystal's structure and ground state.", "The magnetic order is undecided, since the lowest states are too close to rank with confidence. The spins lie 7.8 Å or more apart and hardly couple, so they would be paramagnetic at all but the lowest temperatures."]}, "run_times": {"this_property": ["r²SCAN+rVV10 single point, 12 runs (122 atoms, 12 k-points, spin-polarised): 42 to 74 s each on 16 vCPUs (AMD EPYC), summing to 11 min."]}}